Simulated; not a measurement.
{"formula": "WIr5", "space_group": "Cmmm", "property": "relaxed structure and formation energy", "method": {"name": "r²SCAN", "program": "dft", "known_error": "On alloys and other crystals with few anions or none in our tests, it missed measured formation enthalpies by 0.05 eV per atom and volumes by 1.5% on average. Its competing phases and elements may have used any of our builds. Put on one zero, their energies agreed within 0.13 meV per atom in nine of ten, but about one magnetic run in fifty ended in another state."}, "notes": ["A learned potential took the relaxation's first steps, and DFT finished it. No distortion of lower symmetry was looked for, except any that an order of spins or orbitals brings, so the crystal may be unstable against one.", "The values with spin–orbit coupling rest on a further run, with no atom moved. All the others leave it out.", "The hull is built from a list of measured and predicted phases of these elements, in the same method. Most of those were relaxed by a learned potential and then loosely by DFT, which in a few left the potential's cell as it was.", "In our tests the cohesive energies of 22 transition metals missed by 0.4 eV per atom on average, and a compound carries its elements' errors in proportion.", "The states at the Fermi level are averaged over about 0.1 eV.", "A label such as Ir1 counts that element's sites, in the structure's order.", "The formation energy is relative to bcc W and fcc Ir.", "Our list of phases has no other structure of this formula, so none was compared."], "structure": {"cell": {"a": 3.866, "b": 11.533, "c": 3.884}, "sites": [["W", "2a", 0, 0, 0], ["Ir", "2c", 0.5, 0, 0.5], ["Ir", "4i", 0, 0.3401, 0], ["Ir", "4j", 0, 0.1658, 0.5]], "relaxed_in": "r²SCAN", "before_relaxation": {"source": "a calculated one from the Alexandria database", "space_group": "Cmmm", "cell": {"a": 3.894, "b": 11.626, "c": 3.908}, "sites": [["W", "2a", 0, 0, 0], ["Ir", "2c", 0.5, 0, 0.5], ["Ir", "4i", 0, 0.3399, 0], ["Ir", "4j", 0, 0.166, 0.5]]}}, "values": {"formation_energy_eV_per_atom": -0.238, "energy_above_hull_meV_per_atom": 10, "cohesive_energy_eV_per_atom": 7.5, "band_gap_eV": 0.0, "states_at_fermi_level_per_eV_per_atom": 0.6, "unenhanced_sommerfeld_coefficient_mJ_per_K2_per_mol_of_atoms": 1.42, "density_g_per_cm3": 21.96, "volume_Å3_per_atom": 14.43, "magnetic_order": "none", "formation_energy_with_spin_orbit_eV_per_atom": -0.231, "band_gap_with_spin_orbit_eV": 0.0, "states_at_fermi_level_with_spin_orbit_per_eV_per_atom": 0.6, "dimensions_of_bonding": 3, "is_polar": false, "nearest_neighbours_Å": {"W–Ir": 2.67, "Ir–Ir": 2.68}, "neighbours": {"W": "12 Ir (4 at 2.67, 4 at 2.73 and 4 at 2.74 Å) [cuboctahedron]", "Ir1": "8 Ir (4 at 2.68 and 4 at 2.72 Å) and 4 W at 2.74 Å [cuboctahedron]", "Ir2": "2 W at 2.67 Å and 10 Ir at 2.68 to 2.84 Å [cuboctahedron]", "Ir3": "10 Ir (2 at 2.72, 6 at 2.74 and 2 at 2.80 Å) and 2 W at 2.73 Å [cuboctahedron]"}, "shortest_distances_of_other_pairs_Å": {"W–W": 3.87}, "lowest_mixture_of_other_formulas": [{"formula": "WIr8", "space_group": "I4/mmm", "share_of_atoms": 0.6, "formation_energy_eV_per_atom": -0.169, "structure_is_from": "Alexandria"}, {"formula": "WIr3", "space_group": "P6_3/mmc", "share_of_atoms": 0.4, "formation_energy_eV_per_atom": -0.367, "structure_is_from": "the Materials Project"}], "energy_above_that_mixture_meV_per_atom": 10}, "notes_on_the_results": {"notes": ["The relaxed crystal is itself among the listed phases, one from Alexandria.", "No lower state came from starting with parallel spins."]}, "run_times": {"relaxation_and_ground_state": ["The learned potential PET-MAD, first guess at the structure, which DFT may not use (6 atoms): 16 s on 4 vCPUs (AMD EPYC).", "r²SCAN single point, 5 runs (6 atoms): from 4 s (378 k-points, light settings) to 12 s (972 k-points) on 4 vCPUs, summing to 34 s.", "r²SCAN relaxation, 2 runs (6 atoms): 13 s (972 k-points, 4 steps) and 26 s (480 k-points, 6 steps) on 4 vCPUs.", "r²SCAN single point with band energies (6 atoms, 480 k-points, bands at 375 k-points): 24 s on 4 vCPUs (Intel Xeon 6975P-C).", "r²SCAN single point with density of states (6 atoms, 288 k-points, 2,304-point k-mesh for the density of states): 19 s on 4 vCPUs (Intel Xeon 6975P-C).", "r²SCAN+SOC single point with density of states (6 atoms, 288 k-points, 2,304-point k-mesh for the density of states): 33 s on 16 vCPUs (Intel Xeon Platinum 8124M).", "Together these used 18 vCPU-minutes."]}}